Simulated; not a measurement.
{"formula": "BaCu2Zn", "space_group": "R3m", "property": "Bader charges", "method": {"name": "r²SCAN, with Bader's analysis of the density", "program": "our DFT code", "known_error": "In our tests on over 100 crystals, our DFT code's and VASP's mean charges of an element differed by 0.01 e in the median, and by about 0.3 e at most, in perchlorates, where our DFT code's match a calculation with all the electrons."}, "notes": ["A Bader charge is not an oxidation state: in a salt it's usually smaller, and in an alloy it also counts how the atoms share the space.", "Our own script averages the atoms' charges, and gives any maximum of the density on a bond between two like atoms of a non-metal or metalloid to those atoms.", "Electrons between the atoms, as in an electride, count as an atom's unless the density has a maximum there."], "values": {"mean_charges_e": {"Ba": 1.14, "Cu": -0.45, "Zn": -0.25}, "mean_basin_volumes_Å3": {"Ba": 30.7, "Cu": 19.6, "Zn": 19.6}}, "structure": {"cell": {"a": 4.283, "c": 16.916}, "sites": [["Ba", "3a", 0, 0, 0], ["Cu", "3a", 0, 0, 0.1872], ["Cu", "3a", 0, 0, 0.503], ["Zn", "3a", 0, 0, 0.812]], "relaxed_in": "r²SCAN", "starting_structure": "a calculated one from the Alexandria database"}, "ground_state": {"method": "r²SCAN", "program": "our DFT code", "energy_above_hull_meV_per_atom": 22, "magnetic_order": "none"}, "notes_on_the_results": {"notes": ["The remaining notes are on the crystal's structure and ground state.", "The crystal lies 22 meV per atom above another structure of this formula, one from Alexandria in space group R-3m."]}, "run_times": {"this_property": ["Our DFT code, r²SCAN single point with Bader charges (4 atoms, 2,560 k-points): 41 s on 4 vCPUs (AMD EPYC)."]}}